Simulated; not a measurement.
{"formula": "K3Gd(PO4)2", "space_group": "P2_1/m", "property": "refractive index and optical absorption", "method": {"name": "r²SCAN by independent particles, moved to HSE06's gap, without excitons, local fields, phonons or spin–orbit coupling", "program": "dft", "known_error": "We have no test on magnets, and in our tests on 54 other crystals with direct gaps over 1.2 eV, it missed the refractive index measured below the gap by 3% on average."}, "notes": ["In a magnet one shift for all transitions is crude, and those within an ion's own shell, which colour many such crystals, are missing. r²SCAN misplaces the f levels of Gd, so the transitions from or to them are unreliable.", "The onsets share the error of HSE06's gap. In our tests on 19 crystals other than halides to which it gave over 6 eV, HSE06 missed the measured gap, mostly an edge of absorption, by 0.65 eV on average, and was usually too narrow.", "Coordinates of k are in the reciprocal axes of the conventional cell.", "The remaining notes are on the crystal's structure and ground state.", "The gap in r²SCAN is typically 20 to 30% too narrow, by our tests.", "r²SCAN can choose the wrong magnetic order, or give one to a crystal that really has none."], "caution": "The crystal's structure or ground state is in some doubt; see the notes after the results.", "values": {"refractive_index_at_long_wavelengths": 1.61, "electronic_permittivity": 2.59, "refractive_index_at_589_nm": 1.62, "refractive_index_at_589_nm_by_polarisation": {"at 20° from a": 1.62, "along b": 1.62, "at 21° from c": 1.63}, "birefringence_at_long_wavelengths": 0.011, "birefringence_at_589_nm": 0.012, "abbe_number": 86, "onset_of_direct_absorption_at_1_per_μm_eV": 6.93, "onset_above_band_gap_eV": 0.12, "onset_of_direct_absorption_at_10_per_μm_eV": 8.64, "direct_absorption_at_589_nm_per_μm": 0, "efficiency_of_an_ideal_solar_cell_0.5_μm_thick_by_direct_absorption_percent": 0.0}, "structure": {"cell": {"a": 7.394, "b": 5.634, "c": 9.44, "beta": 90.82}, "sites": [["K", "2e", 0.0059, 0.25, 0.1906], ["K", "2e", 0.299, 0.25, 0.918], ["K", "2e", 0.8642, 0.25, 0.5908], ["Gd", "2e", 0.5064, 0.25, 0.2904], ["P", "2e", 0.3104, 0.25, 0.5734], ["P", "2e", 0.7321, 0.25, 0.9116], ["O", "2e", 0.2164, 0.25, 0.4258], ["O", "2e", 0.515, 0.25, 0.546], ["O", "2e", 0.6744, 0.25, 0.0684], ["O", "2e", 0.9374, 0.25, 0.8984], ["O", "4f", 0.2562, 0.0264, 0.6578], ["O", "4f", 0.3471, 0.5266, 0.1627]], "relaxed_in": "r²SCAN", "starting_structure": "a measured one from the Crystallography Open Database"}, "ground_state": {"method": "r²SCAN", "program": "dft", "energy_above_hull_meV_per_atom": 0, "magnetic_order": "ferromagnetic", "kind_of_order_is_decided_in_this_method": false}, "notes_on_the_results": {"notes": ["Every transition is moved up by 2.35 eV, which makes the least direct gap 6.88 eV, as in HSE06. The band gap in HSE06 is 6.81 eV, and without phonons nothing is absorbed between the two.", "The transition across r²SCAN's least direct gap, at the zone-boundary point k = (0.5, 0, 0), is weak: its Kane energy 2|p|²/m is 0.02 eV, as a mean over polarisations. Several states lie at each end, and the Kane energy is summed over those at one end. The first transition at that point whose mean Kane energy is 1 eV or more lies 1.84 eV higher.", "The polarisations' onsets lie close together: their spread, from where one reaches 1 per μm to where all do, is 0.07 eV.", "Up to 14 eV, the mean ε₂, smoothed, has peaks of 0.24 at 7.7 eV, 1.1 at 9.1 eV, 1.8 at 10.2 eV and 3.2 at 12.0 eV.", "The remaining notes are on the crystal's structure and ground state.", "The magnetic order is undecided, since the lowest states are too close to rank with confidence."]}, "run_times": {"this_property": ["HSE06 single point with band energies (28 atoms, 18 k-points, bands at 10 k-points, spin-polarised): 91 s on 16 vCPUs (AMD EPYC).", "r²SCAN single point with independent-particle optics, 2 runs (28 atoms, 96 k-points, spin-polarised): 85 s (1 k-point for the optics, 77 empty bands) and 20 min (108 empty bands) on 16 vCPUs (AMD EPYC).", "Together these used 6.2 vCPU-hours."]}}